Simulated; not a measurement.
{"formula": "K3La3ZrSe8", "space_group": "R-3m", "property": "Bader charges", "method": {"name": "r²SCAN+rVV10, with Bader's analysis of the density", "program": "our DFT code", "known_error": "In our tests on over 100 crystals, our DFT code's and VASP's mean charges of an element differed by 0.01 e in the median, and by about 0.3 e at most, in perchlorates, where our DFT code's match a calculation with all the electrons."}, "notes": ["Sites are numbered by element in the order of the structure's list, and are given only where an element's atoms differ by 0.05 e or more.", "A Bader charge is not an oxidation state: in a salt it's usually smaller, and in an alloy it also counts how the atoms share the space.", "Our own script averages the atoms' charges, and gives any maximum of the density on a bond between two like atoms of a non-metal or metalloid to those atoms.", "The remaining notes are on the crystal's structure and ground state.", "The gap in r²SCAN+rVV10 is typically 20 to 30% too narrow, by our tests."], "values": {"mean_charges_e": {"K": 0.81, "La": 1.85, "Zr": 2.1, "Se": -1.26}, "charges_of_unlike_sites_e": {"Se1": -1.31, "Se2": -1.24}, "mean_basin_volumes_Å3": {"K": 22.0, "La": 22.3, "Zr": 13.9, "Se": 40.4}}, "structure": {"cell": {"a": 8.589, "c": 22.922}, "sites": [["K", "9d", 0.5, 0, 0.5], ["La", "9e", 0.5, 0, 0], ["Zr", "3a", 0, 0, 0], ["Se", "6c", 0, 0, 0.2607], ["Se", "18h", 0.1525, 0.8475, 0.0672]], "relaxed_in": "r²SCAN+rVV10", "starting_structure": "a calculated one from the Alexandria database"}, "ground_state": {"method": "r²SCAN+rVV10", "program": "our DFT code", "energy_above_hull_meV_per_atom": 31, "magnetic_order": "none"}, "notes_on_the_results": {"notes": ["The basins leave out 4% of the cell, where the density is under 0.001 electrons per bohr³."]}, "run_times": {"this_property": ["Our DFT code, r²SCAN+rVV10 single point with Bader charges (15 atoms, 108 k-points): 59 s on 4 vCPUs (Intel Xeon)."]}}